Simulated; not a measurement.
{"formula": "BaCO3", "space_group": "Pnma", "property": "point defect", "of": {"defect": "S on O's site", "site": ["O", "4c", 0.0892, 0.25, 0.6001]}, "method": {"name": "HSE06 supercell at one k-point, with the atoms held where r²SCAN left them after a search in PBEsol, and corrected for its size", "program": "VASP 6.6.1, with our DFT code for the band gap and the permittivities, and pydefect 0.10.1 for the correction", "known_error": "This sort of defect wasn't checked systematically, but donors' levels deeper than 0.1 eV were 0.3 eV from measured ones on average, and anion vacancies' 0.5 eV; it binds localised holes less deeply than our study in r²SCAN, by up to 2 eV in the widest gaps."}, "notes": ["An electron that might trap itself beside it wasn't sought. Only the nearest neighbours are listed, so longer bonds may be left out.", "The remaining notes are on the crystal's structure and ground state.", "The gap in r²SCAN is typically 20 to 30% too narrow, by our tests."], "caution": "Some of these results are doubtful; see the notes after them.", "values": {"host_band_gap_eV": 6.27, "stable_charges": null, "transition_levels": [{"charges": "+1/0", "above_valence_band_eV": 0.64, "below_conduction_band_eV": 5.63}, {"charges": "0/-2", "above_valence_band_eV": null, "below_conduction_band_eV": null}]}, "structure": {"cell": {"a": 6.396, "b": 5.332, "c": 8.948}, "sites": [["Ba", "4c", 0.2458, 0.25, 0.0838], ["C", "4c", 0.0823, 0.25, 0.7441], ["O", "4c", 0.0892, 0.25, 0.6001], ["O", "8d", 0.0825, 0.0406, 0.8163]], "relaxed_in": "r²SCAN", "starting_structure": "a measured one from the Crystallography Open Database"}, "ground_state": {"method": "r²SCAN", "program": "our DFT code", "energy_above_hull_meV_per_atom": 0, "magnetic_order": "none"}, "notes_on_the_results": {"notes": ["Charges from +2 to −2 were calculated, in a supercell of 80 atoms whose images lie 11.0 Å apart. There, at one mean-value k-point, away from Γ, VASP relaxed 17 defect structures with PBEsol, and then, with r²SCAN, the best at each charge that the defect held. A relaxation stops, often at its first step in the second functional, once it is predicted to gain under 4 meV more in the first or 8 meV in the second, and that gain is counted. One that runs out of steps may have up to 50 meV left. The size correction (after Kumagai and Oba) uses a static permittivity of 6.9 to 7.8 by axis. Of two sites it is on the one that is lowest at a charge of 0, by 0.17 eV in PBEsol. Its other charges were started only there, and on another site its levels may differ.", "VASP then ran HSE06 on five of the defect's structures and on the perfect cell, with the atoms held. Those are the states that were stable in r²SCAN or might become so, and the hybrid hasn't tested any other charge. The valence-band top is the perfect cell's highest level, moved by r²SCAN's step from its k-point to the true top, and the gap of 6.3 eV is HSE06's by our DFT code.", "The study in r²SCAN has these doubts. At a charge of −2, but for the move of the conduction-band bottom to HSE06's, electrons are bound hardly more deeply than in the perfect crystal, if at all, and may lie on the host. So that charge isn't counted. By this method a hole also traps itself in the perfect crystal, by 0.82 eV, so no more than the rest of its depth binds it to the defect. Whether a charge more negative than 0 is stable isn't known, since that turns on an energy that this method can't give. The hybrid ran only on its structures, so a level beside a charge of −2 isn't settled here either.", "As the Fermi level rises through the gap, the defect's charge seems to go from +1 to 0, then −2. (+1/0) lies 0.64 eV above the valence-band top and 5.63 eV below the conduction-band bottom. (0/−2) isn't settled, and came out 5.18 eV above the valence-band top and 1.09 eV below the conduction-band bottom. It takes more than one electron at once (negative U), and there the charge −1 lies 0.62 eV higher.", "Counting from the valence-band top, the study from r²SCAN's energies, in the same gap, has (+1/0) at 1.25 eV; (0/−2) at 5.00 eV. That study's energy at a charge of +1 isn't plain r²SCAN's, whose self-interaction tends to spread a carrier. The trapped hole's energy is taken from its orbital, as calculated in the same structure without that carrier. Not all of that study's levels are settled.", "At a charge of 0, it has 1 C at 1.74 Å, where O had 1 C at 1.29 Å, and lies 0.5 Å off the site. At a charge of +1, with one unpaired electron and 63% of the atoms' spin on one S, it has 1 C at 1.75 Å, where O had 1 C at 1.29 Å, and lies 0.6 Å off the site. At a charge of −2, it has 5 Ba at 2.97 to 3.15 Å, 8 O at 3.22 to 3.57 Å and 3 C at 3.29 to 3.62 Å, where O had 1 C at 1.29 Å, 3 Ba at 2.74 to 2.87 Å and 4 O at 3.42 Å, and lies 1.9 Å off the site, and 2 O atoms have moved 1.3 Å away from the defect's site.", "With self-interaction taken out, the study in r²SCAN traps a hole 1.25 eV from the valence-band top, at a charge of +1. Methods can differ by half an eV or more on such a carrier, even on one structure.", "HSE06 often makes so wide a gap too narrow, by a few tenths of an eV or, in the widest, by over 2 eV, so levels may lie further from one edge or both than is given, and one just inside the true gap may be missed."]}, "run_times": {"this_property": ["Our DFT code, r²SCAN single point (20 atoms, 36 k-points): 11 s on 4 vCPUs (AMD EPYC).", "Our DFT code, HSE06 single point (20 atoms, 24 k-points): 39 s on 16 vCPUs (AMD EPYC).", "Our DFT code, r²SCAN single point with band energies (20 atoms, 90 k-points, bands at 4 k-points): 13 s on 4 vCPUs (AMD EPYC).", "Our DFT code, r²SCAN DFPT Γ-point phonons, permittivity and Born charges with their ground state (20 atoms, 36 k-points, further k-points of its own for the field's response): 31 s on 16 vCPUs (AMD EPYC).", "pydefect, finite-size charge corrections, 27 runs: 2 to 7 s each on 4 vCPUs, summing to 78 s.", "Its runs, timed or not, include those on the perfect crystal, and the semilocal search for the defect's structures."]}}